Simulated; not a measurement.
{"formula": "Fr3OsF7", "space_group": "P4/mbm", "property": "magnetic ground state among collinear orders", "method": {"name": "r²SCAN", "program": "dft", "known_error": "On insulators without a U in our tests, it told rightly whether a magnet has a net moment or is an antiferromagnet in 124 of 135, missed measured ordered moments by 0.4 μB on average, and gave an order to 9 of 22 that really have none."}, "notes": ["The moments are spins alone, and a site's is that within a sphere whose radius is about 0.4 of its atom's shortest bond. That holds only a third to three quarters of a 4d or 5d ion's spin.", "A label such as F2 counts that element's sites, in the structure's order.", "The values with spin–orbit coupling rest on a further run, with no atom moved and the spins started along c. All the others leave it out.", "Nearly all the compounds of Fr from which the hull is built are copies of like elements' compounds, so a missing competing phase is likelier than usual.", "The magnetic orders were compared without spin–orbit coupling, which is strong on Os, and can change which is lowest."], "caution": "Some of these results are doubtful; see the notes after them.", "values": {"magnetic_order": "ferromagnetic", "kind_of_order_is_decided_in_this_method": false, "net_moment_μB_per_formula_unit": 2.0, "magnetisation_T": 0.097, "site_moments_μB": {"Os": 1.02, "F2": 0.04, "F3": 0.07}, "with_spin_orbit": {"sizes_of_spin_moments_μB": {"Os": 0.94}, "net_spin_moment_μB_per_formula_unit": 1.86}, "without_it_on_the_same_k_points": {"sizes_of_spin_moments_μB": {"Os": 1.02}, "net_spin_moment_μB_per_formula_unit": 2.0}, "list_of_orders": [{"order": "spins opposed in none of the Os–Os pairs at 6.12 Å and all at 6.42 Å", "energy_meV_per_magnetic_atom": -0.2}, {"order": "spins opposed in all of the Os–Os pairs at 6.12 Å and all at 6.42 Å", "energy_meV_per_magnetic_atom": -0.1}, {"order": "spins opposed in half of the Os–Os pairs at 6.12 Å and all at 6.42 Å", "energy_meV_per_magnetic_atom": 0.0}, {"order": "parallel spins", "energy_meV_per_magnetic_atom": 0}]}, "structure": {"cell": {"a": 8.658, "c": 6.419}, "sites": [["Fr", "2a", 0, 0, 0], ["Fr", "4h", 0.1897, 0.6897, 0.5], ["Os", "2d", 0, 0.5, 0], ["F", "2b", 0, 0, 0.5], ["F", "4g", 0.161, 0.661, 0], ["F", "8k", 0.3869, 0.8869, 0.212]], "relaxed_in": "r²SCAN", "starting_structure": "a guess, made by putting other elements into another crystal's structure, with its cell estimated from like compounds, by learned potentials and a fit to DFT's volumes"}, "ground_state": {"method": "r²SCAN", "program": "dft", "energy_above_hull_meV_per_atom": 0}, "notes_on_the_results": {"notes": ["By their coarse meshes of k-points, the list's energies can be several meV off.", "The lowest orders that were compared lie within 1 meV per magnetic atom of each other, so in this method the crystal would order only below about 10 K, if at all, unless other pairs of spins couple more strongly.", "The magnetic order is undecided, since the lowest states are too close to rank with confidence. One of them has opposed spins and no net moment, and the values are for another.", "No state is clearly lower than this one, of those found from seven collinear starts. The list's distances and energies, per Os, are from rougher runs with fewer k-points, on the structure relaxed from parallel spins. With the full k-points, and relaxed only where that promised a gain, the best other state lies 0.2 meV per Os lower. That is so slight that parallel spins are shown by convention. The gap depends on the order: in r²SCAN and on the same k-points, another state, with opposed spins and no net moment, has a gap that is 0.06 eV wider. The list leaves out further states, from +0.1 up.", "Without a U, the gap in r²SCAN of a compound with moments on an open d shell can be several times too narrow.", "By the formula's charges, its Os has four 5d electrons, and in an octahedron spin–orbit coupling usually leaves such an ion with no moment (J = 0). So the real crystal may well have no moments on Os, and no order of them. In our tests K₂OsBr₆ and Ba₂YIrO₆ kept their moments even with the coupling, though both are really non-magnetic (Warzanowski et al., doi:10.1103/PhysRevB.108.125120, 2023; and Hammerath et al., arXiv:1707.06027, 2017)."]}}